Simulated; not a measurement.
{"series": "Mn–C pairs in conductors", "what_changes": "the host", "about": "These values are gathered from the members' own records, and the series may have further members that aren't given here. A pair of members is compared in the methods that have both. The methods disagree on it if two put it in opposite orders, each by more than any stated margin, and it's otherwise too close to tell if one is within that margin. Signs are counted likewise. A percentage is null where the mean size is within the margin. Agreement between methods doesn't show that they're right.", "quantities": [{"quantity": "the greatest binding energy among the forms calculated, positive where the two attract, in eV", "methods_and_checks": [{"for": ["Cu, with Mn (in place of Cu) and C (between the sites)", "CuAl₂, with Mn (in place of Cu) and C (between the sites)", "Ir, with Mn (in place of Ir) and C (between the sites)", "Mo, with Mn (in place of Mo) and C (between the sites)", "NiAl, with Mn (in place of Al) and C (off-centre in a vacancy of Ni)", "Ru, with Mn (in place of Ru) and C (between the sites)"], "about": "Plane-wave PAW DFT in VASP 6.6.1, at 0 K and with no zero-point energy, in one periodic supercell of the ideal crystal. The learned potential PET-MAD proposed starts, and r²SCAN relaxed them. PBEsol and RPBE are single points on those structures, scaled to each one's own volume, and might themselves prefer others. All three share r²SCAN's corrections for a denser k-mesh and for elastic images. Against five measured pairs of substitutional metals in Cu and Ag, r²SCAN's mean error is 0.03 eV (29%), and it missed our mark on their differences, so close members may be out of order. It binds six measured pairs with interstitial guests in Nb and Ta 8 to 80% too weakly, which met our mark for two interstitials, and missed it for an interstitial with a substitutional guest. Compounds haven't been checked. In three tests in Al and Cu, a larger cell moved r²SCAN's values by 0.001 to 0.08 eV (2 to 60%)."}, {"for": ["fcc-Co, with Mn (in place of Co) and C (between the sites)"], "about": "Plane-wave PAW DFT in VASP 6.6.1, at 0 K and with no zero-point energy, in one periodic supercell of the ideal crystal. The learned potential PET-MAD proposed starts, and r²SCAN relaxed them. PBEsol and RPBE are single points on those structures, scaled to each one's own volume, and might themselves prefer others. All three share r²SCAN's corrections for a denser k-mesh and for elastic images. Against five measured pairs of substitutional metals in Cu and Ag, r²SCAN's mean error is 0.03 eV (29%), and it missed our mark on their differences, so close members may be out of order. It binds six measured pairs with interstitial guests in Nb and Ta 8 to 80% too weakly, which met our mark for two interstitials, and missed it for an interstitial with a substitutional guest. Compounds haven't been checked. In three tests in Al and Cu, a larger cell moved r²SCAN's values by 0.001 to 0.08 eV (2 to 60%). r²SCAN overstates cobalt's moment, which may shift these energies. In this host it often binds close pairs with C or N far more strongly than the other two methods, by enough to change the sign."}], "members": [{"member": "Cu, with Mn (in place of Cu) and C (between the sites)", "note": "r²SCAN's are 1.86 Å apart.", "r²SCAN": 0.386, "PBEsol": 0.713, "RPBE": 0.55}, {"member": "CuAl₂, with Mn (in place of Cu) and C (between the sites)", "note": "r²SCAN's are 2.15 Å apart. Its own record lists doubts.", "r²SCAN": 0.43, "PBEsol": 0.46, "RPBE": 0.336}, {"member": "Ir, with Mn (in place of Ir) and C (between the sites)", "note": "r²SCAN's are 2.05 Å apart. Its own record lists doubts.", "r²SCAN": 0.311, "PBEsol": 0.38, "RPBE": 0.301}, {"member": "Mo, with Mn (in place of Mo) and C (between the sites)", "note": "r²SCAN's are 1.85 Å apart. Its own record lists doubts.", "r²SCAN": 0.744, "PBEsol": 1.028, "RPBE": 0.79}, {"member": "NiAl, with Mn (in place of Al) and C (off-centre in a vacancy of Ni)", "note": "r²SCAN's are 1.90 Å apart. Its own record lists doubts.", "r²SCAN": 0.61, "PBEsol": 0.831, "RPBE": 0.682}, {"member": "Ru, with Mn (in place of Ru) and C (between the sites)", "note": "r²SCAN's are 1.97 Å apart. Its own record lists doubts.", "r²SCAN": 0.311, "PBEsol": 0.392, "RPBE": 0.312}, {"member": "fcc-Co, with Mn (in place of Co) and C (between the sites)", "note": "r²SCAN's are 1.95 Å apart. Its own record lists doubts.", "r²SCAN": 0.237, "PBEsol": 0.135, "RPBE": 0.113}], "agreement": {"margin": 0.02, "all methods": {"on_each_member's_sign": {"agree": 7, "disagree": 0}, "on_each_pair's_order": {"agree": 19, "disagree": 1, "too_close_to_tell": 1}}, "PBEsol against r²SCAN": {"on_each_member's_sign": {"agree": 7, "disagree": 0}, "on_each_pair's_order": {"agree": 19, "disagree": 1, "too_close_to_tell": 1}, "mean_difference": 0.13, "mean_absolute_difference_as_percent_of_the_mean_size": 36.8, "mean_absolute_difference_in_changes_between_members_as_percent_of_their_mean_size": 87.0}, "RPBE against r²SCAN": {"on_each_member's_sign": {"agree": 7, "disagree": 0}, "on_each_pair's_order": {"agree": 19, "disagree": 1, "too_close_to_tell": 1}, "mean_difference": 0.00786, "mean_absolute_difference_as_percent_of_the_mean_size": 16.9, "mean_absolute_difference_in_changes_between_members_as_percent_of_their_mean_size": 55.9}}}, {"quantity": "the binding energy of the closest form calculated (r²SCAN's lowest of any within 0.15 Å of the least distance), positive where the two attract, in eV", "methods_and_checks": [{"for": ["Cu, with Mn (in place of Cu) and C (between the sites)", "CuAl₂, with Mn (in place of Cu) and C (between the sites)", "Ir, with Mn (in place of Ir) and C (between the sites)", "Mo, with Mn (in place of Mo) and C (between the sites)", "NiAl, with Mn (in place of Al) and C (off-centre in a vacancy of Ni)", "Ru, with Mn (in place of Ru) and C (between the sites)"], "about": "Plane-wave PAW DFT in VASP 6.6.1, at 0 K and with no zero-point energy, in one periodic supercell of the ideal crystal. The learned potential PET-MAD proposed starts, and r²SCAN relaxed them. PBEsol and RPBE are single points on those structures, scaled to each one's own volume, and might themselves prefer others. All three share r²SCAN's corrections for a denser k-mesh and for elastic images. Against five measured pairs of substitutional metals in Cu and Ag, r²SCAN's mean error is 0.03 eV (29%), and it missed our mark on their differences, so close members may be out of order. It binds six measured pairs with interstitial guests in Nb and Ta 8 to 80% too weakly, which met our mark for two interstitials, and missed it for an interstitial with a substitutional guest. Compounds haven't been checked. In three tests in Al and Cu, a larger cell moved r²SCAN's values by 0.001 to 0.08 eV (2 to 60%)."}, {"for": ["fcc-Co, with Mn (in place of Co) and C (between the sites)"], "about": "Plane-wave PAW DFT in VASP 6.6.1, at 0 K and with no zero-point energy, in one periodic supercell of the ideal crystal. The learned potential PET-MAD proposed starts, and r²SCAN relaxed them. PBEsol and RPBE are single points on those structures, scaled to each one's own volume, and might themselves prefer others. All three share r²SCAN's corrections for a denser k-mesh and for elastic images. Against five measured pairs of substitutional metals in Cu and Ag, r²SCAN's mean error is 0.03 eV (29%), and it missed our mark on their differences, so close members may be out of order. It binds six measured pairs with interstitial guests in Nb and Ta 8 to 80% too weakly, which met our mark for two interstitials, and missed it for an interstitial with a substitutional guest. Compounds haven't been checked. In three tests in Al and Cu, a larger cell moved r²SCAN's values by 0.001 to 0.08 eV (2 to 60%). r²SCAN overstates cobalt's moment, which may shift these energies. In this host it often binds close pairs with C or N far more strongly than the other two methods, by enough to change the sign."}], "members": [{"member": "Cu, with Mn (in place of Cu) and C (between the sites)", "note": "r²SCAN's are 1.86 Å apart.", "r²SCAN": 0.386, "PBEsol": 0.713, "RPBE": 0.55}, {"member": "CuAl₂, with Mn (in place of Cu) and C (between the sites)", "note": "r²SCAN's are 2.15 Å apart. Its own record lists doubts.", "r²SCAN": 0.43, "PBEsol": 0.46, "RPBE": 0.336}, {"member": "Ir, with Mn (in place of Ir) and C (between the sites)", "note": "r²SCAN's are 2.05 Å apart. Its own record lists doubts.", "r²SCAN": 0.311, "PBEsol": 0.38, "RPBE": 0.301}, {"member": "Mo, with Mn (in place of Mo) and C (between the sites)", "note": "r²SCAN's are 1.85 Å apart. Its own record lists doubts.", "r²SCAN": 0.744, "PBEsol": 1.028, "RPBE": 0.79}, {"member": "NiAl, with Mn (in place of Al) and C (off-centre in a vacancy of Ni)", "note": "r²SCAN's are 1.90 Å apart. Its own record lists doubts.", "r²SCAN": 0.61, "PBEsol": 0.831, "RPBE": 0.682}, {"member": "Ru, with Mn (in place of Ru) and C (between the sites)", "note": "r²SCAN's are 1.97 Å apart. Its own record lists doubts.", "r²SCAN": 0.311, "PBEsol": 0.392, "RPBE": 0.312}, {"member": "fcc-Co, with Mn (in place of Co) and C (between the sites)", "note": "r²SCAN's are 1.95 Å apart. Its own record lists doubts.", "r²SCAN": 0.237, "PBEsol": 0.135, "RPBE": 0.113}], "agreement": {"margin": 0.02, "all methods": {"on_each_member's_sign": {"agree": 7, "disagree": 0}, "on_each_pair's_order": {"agree": 19, "disagree": 1, "too_close_to_tell": 1}}, "PBEsol against r²SCAN": {"on_each_member's_sign": {"agree": 7, "disagree": 0}, "on_each_pair's_order": {"agree": 19, "disagree": 1, "too_close_to_tell": 1}, "mean_difference": 0.13, "mean_absolute_difference_as_percent_of_the_mean_size": 36.8, "mean_absolute_difference_in_changes_between_members_as_percent_of_their_mean_size": 87.0}, "RPBE against r²SCAN": {"on_each_member's_sign": {"agree": 7, "disagree": 0}, "on_each_pair's_order": {"agree": 19, "disagree": 1, "too_close_to_tell": 1}, "mean_difference": 0.00786, "mean_absolute_difference_as_percent_of_the_mean_size": 16.9, "mean_absolute_difference_in_changes_between_members_as_percent_of_their_mean_size": 55.9}}}]}